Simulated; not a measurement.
{"formula": "Ca3PtIn3Ge2", "space_group": "P-62m", "property": "relaxed structure and formation energy", "method": {"name": "r²SCAN", "program": "dft", "known_error": "On alloys and other crystals with few anions or none in our tests, it missed measured formation enthalpies by 0.05 eV per atom and volumes by 1.5% on average. Its competing phases and elements may have used any of our builds. Put on one zero, their energies agreed within 0.13 meV per atom in nine of ten, but about one magnetic run in fifty ended in another state."}, "notes": ["A learned potential took the relaxation's first steps, and DFT finished it. No distortion of lower symmetry was looked for, except any that an order of spins or orbitals brings, so the crystal may be unstable against one.", "The values with spin–orbit coupling rest on a further run, with no atom moved. All the others leave it out.", "The hull is built from a list of measured and predicted phases of these elements, in the same method. Most of those were relaxed by a learned potential and then loosely by DFT, which in a few left the potential's cell as it was.", "In our tests the cohesive energies of 22 transition metals missed by 0.4 eV per atom on average, and a compound carries its elements' errors in proportion.", "The states at the Fermi level are averaged over about 0.1 eV.", "The formation energy is relative to fcc Ca, fcc Pt, tetragonal In and diamond Ge.", "Our list of phases has no other structure of this formula, so none was compared."], "structure": {"cell": {"a": 7.339, "c": 4.414}, "sites": [["Ca", "3f", 0.4153, 0, 0], ["Pt", "1a", 0, 0, 0], ["In", "3g", 0.7557, 0, 0.5], ["Ge", "2d", "1/3", "2/3", 0.5]], "relaxed_in": "r²SCAN", "before_relaxation": {"source": "a calculated one from the Open Quantum Materials Database", "space_group": "P-62m", "cell": {"a": 7.4, "c": 4.432}, "sites": [["Ca", "3f", 0.415, 0, 0], ["Pt", "1a", 0, 0, 0], ["In", "3g", 0.7548, 0, 0.5], ["Ge", "2d", "1/3", "2/3", 0.5]]}}, "values": {"formation_energy_eV_per_atom": -0.767, "energy_above_hull_meV_per_atom": 0, "cohesive_energy_eV_per_atom": 3.75, "band_gap_eV": 0.0, "states_at_fermi_level_per_eV_per_atom": 0.25, "unenhanced_sommerfeld_coefficient_mJ_per_K2_per_mol_of_atoms": 0.59, "density_g_per_cm3": 6.49, "volume_Å3_per_atom": 22.88, "magnetic_order": "none", "formation_energy_with_spin_orbit_eV_per_atom": -0.764, "band_gap_with_spin_orbit_eV": 0.0, "states_at_fermi_level_with_spin_orbit_per_eV_per_atom": 0.25, "dimensions_of_bonding": 3, "is_polar": false, "nearest_neighbours_Å": {"In–Ge": 2.83, "Pt–In": 2.84, "Ca–Pt": 3.05}, "neighbours": {"Ca": "1 Pt at 3.05 Å, 4 Ge at 3.12 Å, 6 In (2 at 3.33 and 4 at 3.45 Å) and 4 Ca at 3.82 Å", "Pt": "6 In at 2.84 Å and 3 Ca at 3.05 Å", "In": "2 Ge at 2.83 Å, 2 Pt at 2.84 Å, 2 In at 3.11 Å and 6 Ca (2 at 3.33 and 4 at 3.45 Å)", "Ge": "3 In at 2.83 Å and 6 Ca at 3.12 Å"}, "lowest_mixture_of_other_formulas": [{"formula": "CaIn2", "space_group": "P6_3/mmc", "share_of_atoms": 0.389, "formation_energy_eV_per_atom": -0.594, "structure_is_from": "the Materials Project"}, {"formula": "Ca2PtGe3", "space_group": "P6/mmm", "share_of_atoms": 0.333, "formation_energy_eV_per_atom": -0.817, "structure_is_from": "OQMD"}, {"formula": "CaPtIn2", "space_group": "Cmcm", "share_of_atoms": 0.148, "formation_energy_eV_per_atom": -0.824, "structure_is_from": "the Materials Project"}, {"formula": "Ca3PtGe3", "space_group": "C2/m", "share_of_atoms": 0.13, "formation_energy_eV_per_atom": -0.868, "structure_is_by_analogy": true}], "energy_above_that_mixture_meV_per_atom": -29}, "notes_on_the_results": {"notes": ["The relaxed crystal is itself among the listed phases, one from OQMD.", "No moments survive from a start with parallel spins."]}, "run_times": {"relaxation_and_ground_state": ["The learned potential PET-MAD, first guess at the structure, which DFT may not use (9 atoms): 11 s on 4 vCPUs (Intel Xeon).", "r²SCAN single point, 4 runs (9 atoms): from 9 s (200 k-points, light settings) to 30 s (200 k-points, spin-polarised, light settings) on 4 vCPUs, summing to 71 s.", "r²SCAN relaxation (9 atoms, 225 k-points, 4 steps): 12 s on 4 vCPUs (AMD EPYC 9R45).", "r²SCAN single point with band energies (9 atoms, 243 k-points, bands at 116 k-points): 35 s on 4 vCPUs (Intel Xeon 6975P-C).", "r²SCAN single point with density of states (9 atoms, 112 k-points, 896-point k-mesh for the density of states): 31 s on 4 vCPUs (AMD EPYC).", "r²SCAN+SOC single point with density of states (9 atoms, 112 k-points, 896-point k-mesh for the density of states): 54 s on 4 vCPUs (AMD EPYC 9R45).", "Together these used 14 vCPU-minutes."]}}